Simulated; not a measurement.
{"formula": "CaNi2RuGa4", "space_group": "R-3m", "property": "relaxed structure and formation energy", "method": {"name": "r²SCAN", "program": "dft", "known_error": "On alloys and other crystals with few anions or none in our tests, it missed measured formation enthalpies by 0.05 eV per atom and volumes by 1.5% on average. Its competing phases and elements may have used any of our builds. Put on one zero, their energies agreed within 0.13 meV per atom in nine of ten, but about one magnetic run in fifty ended in another state."}, "notes": ["A learned potential took the relaxation's first steps, and DFT finished it. No distortion of lower symmetry was looked for, except any that an order of spins or orbitals brings, so the crystal may be unstable against one.", "The hull is built from a list of measured and predicted phases of these elements, in the same method. Most of those were relaxed by a learned potential and then loosely by DFT, which in a few left the potential's cell as it was.", "In our tests the cohesive energies of 22 transition metals missed by 0.4 eV per atom on average, and a compound carries its elements' errors in proportion.", "The states at the Fermi level are averaged over about 0.1 eV.", "A label such as Ga1 counts that element's sites, in the structure's order.", "Our list of phases has no other structure of this formula, so none was compared."], "structure": {"cell": {"a": 4.057, "c": 27.236}, "sites": [["Ca", "3a", 0, 0, 0], ["Ni", "6c", 0, 0, 0.2291], ["Ru", "3b", 0, 0, 0.5], ["Ga", "6c", 0, 0, 0.131], ["Ga", "6c", 0, 0, 0.406]], "relaxed_in": "r²SCAN", "before_relaxation": {"source": "a calculated one from the Alexandria database", "space_group": "R-3m", "cell": {"a": 4.106, "c": 27.321}, "sites": [["Ca", "3a", 0, 0, 0], ["Ni", "6c", 0, 0, 0.2303], ["Ru", "3b", 0, 0, 0.5], ["Ga", "6c", 0, 0, 0.1308], ["Ga", "6c", 0, 0, 0.4049]]}}, "values": {"formation_energy_eV_per_atom": -0.406, "energy_above_hull_meV_per_atom": 75, "cohesive_energy_eV_per_atom": 4.04, "band_gap_eV": 0.0, "states_at_fermi_level_per_eV_per_atom": 0.47, "unenhanced_sommerfeld_coefficient_mJ_per_K2_per_mol_of_atoms": 1.1, "density_g_per_cm3": 6.9, "volume_Å3_per_atom": 16.17, "magnetic_order": "none", "dimensions_of_bonding": 3, "is_polar": false, "nearest_neighbours_Å": {"Ni–Ga": 2.45, "Ru–Ga": 2.54, "Ca–Ga": 3.07}, "neighbours": {"Ca": "6 Ga at 3.07 Å [octahedron, angles 83 to 97°]", "Ni": "7 Ga (3 at 2.45, 3 at 2.49 and 1 at 2.67 Å) and 3 Ru at 2.89 Å", "Ru": "8 Ga (6 at 2.54 and 2 at 2.56 Å) and 6 Ni at 2.89 Å", "Ga1": "4 Ni (3 at 2.45 and 1 at 2.67 Å), 3 Ru at 2.54 Å and 3 Ga at 2.83 Å", "Ga2": "3 Ni at 2.49 Å, 1 Ru at 2.56 Å, 3 Ga at 2.83 Å and 3 Ca at 3.07 Å"}, "shortest_distances_of_other_pairs_Å": {"Ca–Ni": 3.68}, "lowest_mixture_of_other_formulas": [{"formula": "CaNi2Ga3", "space_group": "Cmcm", "share_of_atoms": 0.558, "formation_energy_eV_per_atom": -0.514, "structure_is_from": "the Materials Project"}, {"formula": "NiRu2Ga3", "space_group": "Cmmm", "share_of_atoms": 0.255, "formation_energy_eV_per_atom": -0.408, "structure_is_by_analogy": true}, {"formula": "Ca2Ru5Ga9", "space_group": "I4/mmm", "share_of_atoms": 0.128, "formation_energy_eV_per_atom": -0.472, "structure_is_by_analogy": true}, {"formula": "Ca3Ni4Ga4", "space_group": "I-43m", "share_of_atoms": 0.059, "formation_energy_eV_per_atom": -0.508, "structure_is_from": "the Materials Project"}], "energy_above_that_mixture_meV_per_atom": 75}, "notes_on_the_results": {"notes": ["The formation energy is relative to fcc Ca, ferromagnetic fcc Ni, hcp Ru and α-Ga.", "No lower state came from starting with parallel or opposed spins."]}, "run_times": {"relaxation_and_ground_state": ["The learned potential PET-OMat, first guess at the structure, which DFT may not use (8 atoms): 8 s on 4 vCPUs (AMD EPYC).", "r²SCAN single point, 8 runs (8 atoms): from 7 s (338 k-points, light settings) to 21 s (338 k-points, spin-polarised, light settings) on 4 vCPUs (AMD EPYC), summing to 97 s.", "r²SCAN single point, 4 runs (16 atoms, spin-polarised, light settings): from 10 s (169 k-points) to 22 s (196 k-points) on 16 vCPUs (AMD EPYC), summing to 68 s.", "r²SCAN relaxation (8 atoms, 392 k-points, 6 steps): 7 s on 16 vCPUs (AMD EPYC).", "r²SCAN single point with band energies (8 atoms, 432 k-points, bands at 208 k-points): 10 s on 16 vCPUs (AMD EPYC).", "Together these used 30 vCPU-minutes."]}}